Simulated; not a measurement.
{"material": "amorphous SiO₂/largely crystalline HfO₂ with an oxide layer of 75% Al and 25% Ho", "family": "dipole layers between amorphous silica and largely crystalline hafnia", "design": {"dopant": "Al", "codopant": "Ho", "share": 25}, "added_cations_1e14_per_cm2": {"Al": 5.44, "Ho": 1.81}, "method": "Learned potentials made this structure. NEP89 quenched the two films, and PET-MAD relaxed them, and then, with every mass set to 25 u, melted the middle of the stack at 5000 K, held it at 3200 K for 4.5 ps, cooled it to 1400 K in 9 ps and then to 100 K, and relaxed it. r²SCAN in our DFT code at 500 eV (PAW, Γ point, dipole correction) then relaxed it for up to 12 steps, towards 0.12 eV/Å. Atoms tagged 0 stayed where the potentials put them, and those tagged 2 moved as one body. The undoped stacks' and crystalline oxides' values were calculated beforehand in our DFT code, with the same PAW files. A threshold shift is the vacuum step of a blank, which is the same stack with a layer of HfO₂, less this stack's. The learned potential is poor for open 4f shells, so it melted Y in place of Ho, and only the DFT relaxation tells the two apart. There Ho is trivalent, with its 4f electrons held in the core, so their levels are left out of the gap.", "check_against_measurements": "This method missed its check: for six elements, differences between mean shifts were 0.32 V off, where 0.25 was allowed and predicting no change gives 0.44. That supports a large change's direction, and not its size. The other quantities are unchecked. Measured with Al alone, in other stacks: +40 mV for each 10¹⁴/cm² (Suarez-Segovia et al., IEEE Electron Device Letters), and +0.12 V for 0.56 nm of its oxide (Zheng et al., IEEE Transactions on Electron Devices, 2022). No measured shift was compared for Ho.", "limits": "There is no silicon channel, gate metal or fixed charge, and the layer was put at the interface by hand. The potentials have no explicit long-range electrostatics. PET-MAD's energies favour large dipoles more than r²SCAN's do, so it probably exaggerates differences between layers. The slab's free faces can set its gap. The melt's height is fixed by an assumed volume for each oxide, which the added thickness mostly repeats.", "note": "This is one small glass. Its step scatters from glass to glass by 0.6 to 1.2 V, depending on the layer, so only the mean of many is a prediction. A state's shares are as our DFT code divides it among the atoms, and another division would give other shares.", "caution": "Some of these results are doubtful; see the notes after them.", "zero_of_the_shifts": "The blank only adds HfO₂ to HfO₂, which should shift nothing, yet its vacuum step lies 0.26 ± 0.05 V from that of the stack with no layer, for an unknown cause. So the zero of these shifts is unsure by about that much, and those from the blank were mostly more negative than the measured ones.", "threshold_shift_of_all_cells_V": {"mean": 0.084, "standard_error": 0.072, "cells": 127, "mean_from_the_stack_with_no_layer": 0.348}, "r2SCAN": {"vacuum_step_hafnia_less_silica_eV": -1.708, "slab_gap_eV": 4.226, "highest_filled_state_shares": {"O": 0.94, "Si": 0.0, "Hf": 0.06, "Al": 0.0, "Ho": 0.0}, "lowest_empty_state_shares": {"O": 0.47, "Si": 0.0, "Hf": 0.53, "Al": 0.0, "Ho": 0.0}, "threshold_shift_V": 0.617, "largest_force_left_eV_per_angstrom": 0.1, "dopants": {"Al": {"effective_coordination_number": 4.22, "oxygen_bond_angstrom": 1.796, "share_of_its_oxygens_on_Si": 0.5, "share_of_its_oxygens_on_Hf": 0.45}, "Ho": {"effective_coordination_number": 5.01, "oxygen_bond_angstrom": 2.257, "share_of_its_oxygens_on_Si": 0.64, "share_of_its_oxygens_on_Hf": 0.45}}, "Si_O_Si_bridges": 41, "oxygens_on_one_Si": 14, "O_O_bonds": 0}, "structure_from_the_learned_potentials": {"cell_angstrom": [10.5, 10.5, 29.0], "elements": "O O O Si O O Si Si O O O O O O Si O O Si Si O O O Si O O Si Si Si Si O O O Si Si O O O O O O O O O Si O Si O O O O O O Si Si Si O Si O Si O Si O O Si O Si Si O O O O O O O Hf Hf O O O Hf O O O Hf O Hf Hf O O O O Hf O Hf O O Hf O Hf O Hf O O Hf O Hf O O O O O O Hf O O O O Hf Hf Hf O O O O O Hf O Hf O O O Hf Hf Hf O O Hf O Hf O O O O O Al Ho O O Al O Ho O O Al O Al Al Al O O O O O O", "tags": "01010100010011000111100111110000001010000111001100110011100000001111001121211112211112222111111121111222212212222111221122211112121121122122112111111111111111111111", "positions_angstrom": [[1.491, 1.993, 8.99], [1.797, 4.274, 10.215], [9.067, 2.102, 5.484], [1.479, 0.221, 12.817], [9.126, 8.83, 7.641], [0.496, 6.229, 11.754], [10.117, 4.784, 8.365], [3.852, 3.66, 6.653], [1.049, 8.034, 7.708], [5.428, 8.477, 10.112], [8.272, 7.332, 5.641], [5.706, 0.946, 8.211], [7.416, 1.952, 10.145], [0.276, 10.132, 9.236], [5.2, 6.271, 7.267], [8.322, 10.027, 5.446], [3.523, 3.583, 8.213], [0.7, 0.983, 10.002], [1.679, 5.028, 11.622], [7.446, 5.353, 13.751], [7.146, 8.685, 12.239], [2.605, 4.09, 5.74], [10.39, 8.672, 8.644], [8.271, 3.01, 14.652], [8.292, 6.395, 11.399], [8.486, 1.986, 11.39], [6.362, 9.444, 10.996], [7.35, 3.712, 13.524], [1.323, 4.971, 6.115], [8.034, 4.657, 5.837], [4.728, 7.453, 6.261], [4.507, 6.543, 8.715], [7.152, 0.854, 8.962], [3.943, 8.838, 6.557], [3.006, 7.868, 10.613], [4.949, 4.838, 6.563], [9.839, 4.93, 9.922], [9.481, 3.463, 7.661], [6.614, 1.457, 5.765], [8.233, 0.871, 7.743], [0.058, 4.29, 5.375], [7.386, 9.99, 9.832], [1.213, 4.062, 12.824], [4.093, 7.969, 9.393], [1.112, 4.947, 7.743], [1.286, 8.006, 6.096], [9.936, 1.771, 10.68], [3.652, 2.519, 10.647], [4.82, 10.1, 6.13], [6.773, 6.34, 7.528], [8.074, 3.41, 12.078], [10.054, 7.686, 9.871], [9.26, 3.594, 6.044], [5.319, 1.043, 6.62], [2.678, 3.074, 9.505], [4.699, 7.657, 12.726], [1.499, 2.997, 13.97], [9.29, 6.03, 7.726], [9.034, 8.709, 6.017], [0.013, 8.662, 5.367], [8.076, 6.075, 6.644], [2.578, 8.879, 5.707], [1.52, 6.485, 5.618], [8.101, 0.973, 6.12], [5.591, 0.176, 11.662], [3.287, 7.243, 12.117], [9.696, 6.351, 10.706], [2.17, 7.577, 13.254], [3.565, 8.89, 8.136], [4.25, 2.17, 6.224], [3.139, 5.638, 11.904], [8.567, 1.037, 12.79], [6.903, 5.452, 22.926], [7.543, 7.357, 18.779], [4.191, 5.69, 23.026], [2.751, 9.052, 18.85], [0.348, 3.195, 15.128], [4.821, 1.634, 16.201], [5.904, 4.915, 16.079], [4.308, 1.787, 23.066], [8.215, 0.338, 23.068], [0.414, 9.582, 13.064], [7.311, 1.948, 17.794], [8.512, 5.707, 19.152], [5.779, 3.218, 13.639], [6.972, 7.38, 22.24], [1.409, 3.646, 21.457], [5.269, 7.402, 23.459], [10.489, 3.57, 23.045], [9.332, 4.135, 18.05], [0.718, 7.565, 15.208], [2.461, 2.206, 18.19], [4.264, 1.989, 19.038], [10.01, 7.317, 16.781], [8.22, 1.514, 20.737], [3.439, 5.337, 14.802], [9.565, 9.16, 22.861], [2.141, 7.219, 19.891], [1.752, 5.737, 18.564], [0.891, 5.398, 16.726], [5.562, 1.024, 18.03], [8.031, 8.138, 23.633], [8.318, 6.263, 21.095], [9.181, 5.189, 22.62], [5.698, 2.036, 21.633], [3.767, 0.023, 15.568], [2.722, 2.196, 21.984], [4.901, 5.477, 21.211], [4.19, 9.901, 17.635], [2.337, 5.102, 22.463], [2.986, 0.079, 23.225], [8.49, 9.093, 21.151], [6.393, 3.958, 21.478], [10.314, 6.638, 18.692], [3.256, 9.494, 20.854], [1.967, 3.89, 19.444], [10.264, 6.849, 23.106], [4.18, 9.016, 22.695], [2.619, 6.88, 15.537], [8.8, 2.304, 18.928], [4.638, 3.737, 23.54], [5.499, 0.097, 23.186], [8.026, 3.377, 22.524], [5.692, 10.073, 14.576], [0.108, 5.229, 20.991], [8.22, 9.195, 19.049], [6.64, 10.303, 19.318], [9.392, 1.882, 22.403], [2.091, 0.78, 16.513], [0.213, 0.432, 23.013], [2.929, 0.154, 13.572], [4.452, 3.762, 15.487], [6.835, 0.197, 21.56], [0.134, 0.127, 17.094], [0.283, 2.242, 17.665], [2.884, 7.43, 22.921], [1.694, 0.3, 21.492], [9.005, 9.012, 17.072], [1.301, 6.907, 21.714], [5.806, 8.851, 21.292], [0.309, 1.963, 20.892], [7.5, 4.01, 19.818], [0.843, 8.876, 21.829], [2.997, 6.9, 17.527], [5.245, 8.402, 14.182], [4.462, 1.751, 12.405], [3.054, 2.71, 14.173], [1.862, 0.362, 19.297], [0.415, 7.879, 13.451], [6.732, 7.544, 14.608], [7.999, 9.732, 14.097], [3.062, 3.632, 16.987], [1.114, 8.899, 17.609], [9.532, 1.861, 14.277], [9.156, 7.778, 13.67], [7.731, 7.029, 12.904], [7.097, 5.969, 15.435], [0.019, 3.825, 16.76], [0.723, 1.606, 13.432], [9.486, 0.324, 18.746], [9.543, 0.49, 15.38], [8.518, 6.135, 16.428], [1.7, 0.557, 11.249], [3.848, 8.436, 15.302]]}, "structure_after_r2SCAN": {"cell_angstrom": [10.5, 10.5, 29.0], "elements": "O O O Si O O Si Si O O O O O O Si O O Si Si O O O Si O O Si Si Si Si O O O Si Si O O O O O O O O O Si O Si O O O O O O Si Si Si O Si O Si O Si O O Si O Si Si O O O O O O O Hf Hf O O O Hf O O O Hf O Hf Hf O O O O Hf O Hf O O Hf O Hf O Hf O O Hf O Hf O O O O O O Hf O O O O Hf Hf Hf O O O O O Hf O Hf O O O Hf Hf Hf O O Hf O Hf O O O O O Al Ho O O Al O Ho O O Al O Al Al Al O O O O O O", "tags": "01010100010011000111100111110000001010000111001100110011100000001111001121211112211112222111111121111222212212222111221122211112121121122122112111111111111111111111", "positions_angstrom": [[1.491, 1.993, 8.99], [1.766, 4.304, 10.146], [9.067, 2.102, 5.484], [1.512, 0.179, 12.692], [9.126, 8.83, 7.641], [0.492, 6.286, 11.759], [10.117, 4.784, 8.365], [3.852, 3.66, 6.653], [1.049, 8.034, 7.708], [5.536, 8.435, 10.022], [8.272, 7.332, 5.641], [5.706, 0.946, 8.211], [7.383, 1.978, 10.128], [0.251, 10.144, 9.177], [5.2, 6.271, 7.267], [8.322, 10.027, 5.446], [3.523, 3.583, 8.213], [0.688, 0.972, 9.951], [1.687, 5.059, 11.548], [7.445, 5.37, 13.7], [7.14, 8.724, 12.242], [2.605, 4.09, 5.74], [10.39, 8.672, 8.644], [8.312, 3.046, 14.572], [8.269, 6.427, 11.369], [8.496, 2.001, 11.333], [6.392, 9.435, 10.952], [7.392, 3.739, 13.442], [1.323, 4.971, 6.115], [8.034, 4.657, 5.837], [4.728, 7.453, 6.261], [4.507, 6.543, 8.715], [7.152, 0.854, 8.962], [3.943, 8.838, 6.557], [3.073, 7.927, 10.573], [4.949, 4.838, 6.563], [9.84, 4.952, 9.924], [9.481, 3.463, 7.661], [6.614, 1.457, 5.765], [8.233, 0.871, 7.743], [0.058, 4.29, 5.375], [7.451, 10.011, 9.84], [1.213, 4.084, 12.724], [4.151, 7.988, 9.36], [1.112, 4.947, 7.743], [1.286, 8.006, 6.096], [9.933, 1.777, 10.612], [3.613, 2.562, 10.648], [4.82, 10.1, 6.13], [6.773, 6.34, 7.528], [8.151, 3.449, 12.012], [10.064, 7.706, 9.883], [9.26, 3.594, 6.044], [5.319, 1.043, 6.62], [2.656, 3.084, 9.484], [4.811, 7.559, 12.628], [1.534, 2.966, 13.808], [9.29, 6.03, 7.726], [9.034, 8.709, 6.017], [0.013, 8.662, 5.367], [8.076, 6.075, 6.644], [2.578, 8.879, 5.707], [1.52, 6.485, 5.618], [8.101, 0.973, 6.12], [5.52, 0.135, 11.533], [3.38, 7.233, 12.022], [9.673, 6.371, 10.692], [2.264, 7.619, 13.124], [3.565, 8.89, 8.136], [4.25, 2.17, 6.224], [3.159, 5.646, 11.778], [8.569, 1.052, 12.716], [6.824, 5.476, 22.593], [7.398, 7.398, 18.503], [4.112, 5.713, 22.693], [2.737, 9.02, 18.548], [0.37, 3.165, 14.941], [4.839, 1.675, 15.953], [5.869, 4.928, 16.015], [4.229, 1.81, 22.733], [8.136, 0.361, 22.735], [0.458, 9.532, 12.962], [7.323, 1.94, 17.508], [8.415, 5.731, 18.776], [5.826, 3.233, 13.505], [6.894, 7.403, 21.907], [1.33, 3.669, 21.124], [5.191, 7.426, 23.126], [10.41, 3.593, 22.712], [9.341, 4.121, 17.834], [0.77, 7.412, 14.962], [2.447, 2.222, 17.932], [4.244, 2.018, 18.782], [10.006, 7.328, 16.492], [8.135, 1.541, 20.425], [3.482, 5.341, 14.578], [9.487, 9.183, 22.528], [2.093, 7.245, 19.592], [1.723, 5.753, 18.273], [0.847, 5.371, 16.506], [5.558, 1.071, 17.776], [7.953, 8.161, 23.3], [8.239, 6.286, 20.762], [9.102, 5.212, 22.287], [5.62, 2.059, 21.3], [3.808, 0.038, 15.365], [2.643, 2.219, 21.651], [4.823, 5.5, 20.878], [4.2, 9.93, 17.395], [2.258, 5.125, 22.13], [2.907, 0.102, 22.892], [8.412, 9.116, 20.818], [6.314, 3.981, 21.145], [10.252, 6.697, 18.41], [3.188, 9.533, 20.524], [1.933, 3.908, 19.147], [10.186, 6.872, 22.773], [4.102, 9.039, 22.362], [2.705, 6.922, 15.266], [8.804, 2.293, 18.659], [4.56, 3.76, 23.207], [5.42, 0.12, 22.853], [7.947, 3.4, 22.191], [5.802, 10.116, 14.443], [0.04, 5.25, 20.661], [8.147, 9.184, 18.73], [6.589, 10.309, 19.023], [9.314, 1.904, 22.07], [2.11, 0.795, 16.257], [0.135, 0.455, 22.68], [2.98, 0.139, 13.404], [4.473, 3.777, 15.299], [6.756, 0.22, 21.227], [0.173, 0.134, 16.897], [0.28, 2.236, 17.436], [2.806, 7.453, 22.588], [1.616, 0.323, 21.159], [8.95, 9.01, 16.716], [1.222, 6.93, 21.381], [5.727, 8.874, 20.96], [0.218, 1.994, 20.536], [7.414, 4.042, 19.488], [0.764, 8.899, 21.496], [2.988, 6.941, 17.272], [5.357, 8.462, 13.999], [4.513, 1.762, 12.31], [3.093, 2.698, 13.977], [1.777, 0.336, 18.939], [0.45, 7.798, 13.241], [6.773, 7.567, 14.556], [8.088, 9.723, 14.12], [3.028, 3.636, 16.722], [1.088, 8.856, 17.29], [9.558, 1.894, 14.13], [9.184, 7.777, 13.621], [7.728, 7.054, 12.883], [7.053, 5.984, 15.375], [0.003, 3.809, 16.546], [0.765, 1.582, 13.266], [9.447, 0.296, 18.482], [9.59, 0.53, 15.216], [8.454, 6.109, 16.401], [1.716, 0.494, 11.129], [3.939, 8.476, 15.096]]}, "notes_on_the_results": {"known_limit": "Where our DFT code holds a lanthanide's 4f shell in the core, it uses pslibrary's PAW files with an added f projector. That projector was set by agreement with VASP, so a repeat in VASP isn't wholly independent. "}, "run_times": ["melt and quench of 2 cells with the learned potential PET-MAD, 64 runs (164 atoms): 3,241 to 6,886 s each on 4 vCPUs (AMD EPYC, Intel Xeon).", "r²SCAN relaxation in our DFT code, 128 runs (164 atoms): 120 to 968 s each on 16 vCPUs (AMD EPYC, Intel Xeon).", "HSE06 single point in our DFT code, 4 runs (164 atoms): 566 to 756 s each on 16 vCPUs (AMD EPYC, Intel Xeon)."]}